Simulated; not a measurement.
{"step": "SiH3CH3* → SiH2CH3* + H*", "covered_by": "Me-amd*, 3 in the cell, or 1.9 a nm²", "abbreviations": {"Me-amd": "N,N'-dimethylacetamidinate, C4H9N2"}, "face": "NiSi(111)", "about": "Part of a network of reactions for the thermal atomic layer deposition of NiSi on itself. The slab was cut from the crystal at rev-vdW-DF2's lattice (a = 5.156, b = 3.364, c = 5.600 Å), and is 8.2 Å thick, with its lowest 57% of atoms held and Ni and Si outermost. In rev-vdW-DF2 it had the lowest surface energy, by only 1 to 3%, of 39 endings of 9 low-index faces that aren't polar, each in its smallest cell, at chemical potentials midway between those of the film's equilibria with its two neighbouring solids. In rev-vdW-DF2's tests of this slab with Cl, CO and an adatom, a finer k-mesh than the energies' moved an energy of adsorption by up to 0.01 eV (0.8%), a wider cell (where the site was the same) by 0.009 eV (0.7%), and more held layers by 0.03 eV (2.3%), where the percentages are of those energies' mean size.", "method": "Plane-wave PAW DFT in our DFT code. rev-vdW-DF2 made the structures and vibrations, from starts that learned potentials proposed, and r²SCAN+rVV10, optB88-vdW and RPBE are single points on those structures. optB88-vdW is close kin to rev-vdW-DF2, so their agreement shows little. RPBE has no dispersion, so it binds large fragments too weakly, to the slab and to each other. A star marks what is adsorbed. Energies are electronic, with no zero-point energy unless they say so. PET-MAD ran with D3 dispersion. The slab is Ni56Si64, with its lowest 68 atoms held, in a cell of 1.54 nm² by 25 Å, with a dipole correction. Its k-mesh is 2×2 shifted for structures and 3×3 shifted for energies, which are extrapolated from a Gaussian smearing of 0.2 eV. Each energy had a search for lower electronic states. rev-vdW-DF2's also tested for a magnet, and the other methods have spin only where it found one. In a bond or a structure the slab's atoms are marked (s) and the layer's (l), and z is from the slab's highest atom under the layer alone. Atoms count as bonded within 1.22 times the sum of their covalent radii plus 0.1 Å, and hollows of different stacking aren't told apart. Wavenumbers are with the slab held still, so by the reduced mass the stretch of a bond to one of its atoms is too low, by up to about half where that atom is much the lighter. The layer is held still too, so the stretch of a heavy atom's bond to one of its light atoms can be several times too low. The layer's copies are spectators, and whatever the equation names is added to them. Every structure has that same count, which stay whole on the slab but are arranged anew, and its energy is taken against the layer alone, as its own search arranged it, which needn't be the lowest way. What is added can squeeze the spectators into the rest of a small cell, which can cost more than on a wide face at this coverage. Only a metal atom that is added, bare or in a complex, may bond to spectators, and not if one of its ligands is their like. Any other bond to one counts as another species, and so as another step. Whether such a layer would form, or last at a process's temperature, isn't tested here. Each reactant and product is at its lowest found, in a cell of its own with the whole layer. But SiH3CH3* was sought by landing the free molecule, so a lower form may lie behind a barrier. A path may pass through such a form, and the values still count from the given one.", "the_layer_alone_in_rev-vdW-DF2": {"copies_by_their_bonds": {"C to 1 Si; N to 1 Si (×2)": 2, "N to 1 Si (×2)": 1}}, "search": "The learned potential PET-MAD began 18 scans and 40 guesses with the bonds half made, tried tops in 112 further arrangements of the spectators, and refined the lowest. DFT tried 3 of its lowest paths, and a lower one may exist. Moves between sites, of the spectators too, are taken to be faster than the step.", "known_errors": ["Against 15 barriers of small molecules on Ru, Rh, Ir and NiAl, derived from measurements (three are those of functionals that match molecular beams, one of them RPBE), the mean absolute error was 0.41 eV (46% of the mean size) in rev-vdW-DF2, 0.50 (55%) in r²SCAN+rVV10, 0.35 (39%) in optB88-vdW and 0.16 (18%) in RPBE. On average rev-vdW-DF2 put the 7 from the gas 0.56 eV (77%) too low, the 5 splittings on the surface 0.29 eV (31%) too low and the 3 recombinations 0.28 eV (22%) too high. In rev-vdW-DF2, 29 differences between them of over 0.2 eV (0.87 on average) were 58% off, and 86% had the right sign. So rev-vdW-DF2 missed our pass mark (0.2 eV and 25%, with differences under 50% off and 85% right in sign). RPBE met it. Trends between faces are barely tested. No measured case had a halogen, a precursor or a large ligand, or was on Mo or a silicide.", "That check is of clean faces. Among spectators only two values were checked, water's binding among O on Ru and CO's barrier to burning among O on Rh (with 0.44 of a layer, against the measured 0.5), and the mean absolute error was 0.18 eV (20% of the mean size) in rev-vdW-DF2, 0.33 (37%) in r²SCAN+rVV10, 0.18 (21%) in optB88-vdW and 0.27 (30%) in RPBE. These are too few for a pass.", "A lower arrangement may exist. A fragment that is no step's reactant has seldom had such a start.", "Of 161 random states and tops on covered faces, a search twice as long from another seed found one lower by over 0.1 eV for 29 (18%), by 1.12 eV at most, and only a higher one for 25. It found one for 1 of the 2 that had none.", "In 14 random cases with no spin in the narrower cells, VASP's r²SCAN+rVV10 gave the saddles' heights over their two ends within 0.008 eV of this program's on average (1.0% of their mean size), and 0.04 eV at worst."], "outcome": "The top is a saddle that was converged on DFT's forces, with a negative curvature along its mode. DFT relaxations from its two sides gave the structures before and after it. Those could stop at 0.05 eV/Å, so either may be a shelf and no true minimum.", "top_above_the_reactants_eV": {"covered": {"rev-vdW-DF2": 0.4, "r²SCAN+rVV10": 0.45, "optB88-vdW": 0.48, "RPBE": 0.25, "range": "0.23 eV, 58% of their mean size (0.08 eV without RPBE)"}, "clean": {"rev-vdW-DF2": 0.18, "r²SCAN+rVV10": 0.12, "optB88-vdW": 0.28, "RPBE": 0.33}}, "top_above_the_free_molecule_eV": {"covered": {"rev-vdW-DF2": 0.02, "r²SCAN+rVV10": 0.07, "optB88-vdW": -0.02, "RPBE": 0.46, "range": "0.48 eV, 337% of their mean size (0.09 eV without RPBE)", "signs": "too near zero to tell"}, "clean": {"rev-vdW-DF2": -0.2, "r²SCAN+rVV10": -0.3, "optB88-vdW": -0.13, "RPBE": 0.48}}, "top_above_the_products_eV": {"covered": {"rev-vdW-DF2": 1.37, "r²SCAN+rVV10": 1.51, "optB88-vdW": 1.39, "RPBE": 1.49, "range": "0.14 eV, 10% of their mean size (0.14 eV without RPBE)"}, "clean": {"rev-vdW-DF2": 1.38, "r²SCAN+rVV10": 1.51, "optB88-vdW": 1.48, "RPBE": 1.48}}, "reaction_energy_eV": {"covered": {"rev-vdW-DF2": -0.97, "r²SCAN+rVV10": -1.06, "optB88-vdW": -0.92, "RPBE": -1.24, "range": "0.32 eV, 31% of their mean size (0.14 eV without RPBE)", "signs": "agree"}, "clean": {"rev-vdW-DF2": -1.2, "r²SCAN+rVV10": -1.39, "optB88-vdW": -1.19, "RPBE": -1.16}}, "rise_of_the_top_from_the_clean_face_eV": {"rev-vdW-DF2": 0.22, "r²SCAN+rVV10": 0.37, "optB88-vdW": 0.11, "RPBE": -0.02, "range": "0.39 eV, 217% of their mean size (0.26 eV without RPBE)", "signs": "too near zero to tell"}, "rates": {"about": "By transition-state theory, at kT/h over the highest in free energy of the top and the two sides, with no tunnelling, diffusion or count of equivalent paths. Where two fragments meet, a constant is per site, and is to be multiplied by both coverages. The adsorbate's atoms vibrate harmonically on a rigid slab, with imaginary modes and those under 50 cm⁻¹ raised to that, which understates the entropy of what is loosely bound. They leave out the layer's own vibrations and the entropy of its arrangements.", "°C": [200, 300, 400], "forward": {"rev-vdW-DF2_zero_point_change_to_the_top_eV": -0.02, "rev-vdW-DF2_prefactor_over_the_top_at_300_°C_per_s": "2.8e+11", "log10_rate_constant_per_s": {"rev-vdW-DF2": [7.5, 8.2, 8.7], "r²SCAN+rVV10": [6.9, 7.7, 8.3], "optB88-vdW": [6.7, 7.5, 8.1], "RPBE": [9.1, 9.5, 9.7], "range": [2.4, 2.0, 1.6], "range_without_RPBE": [0.8, 0.7, 0.6]}}, "backward": {"rev-vdW-DF2_zero_point_change_to_the_top_eV": -0.01, "rev-vdW-DF2_prefactor_over_the_top_at_300_°C_per_s": "9.6e+12", "log10_rate_constant_per_s": {"rev-vdW-DF2": [-1.5, 1.1, 2.9], "r²SCAN+rVV10": [-2.9, -0.1, 1.8], "optB88-vdW": [-1.8, 0.8, 2.7], "RPBE": [-2.7, 0.0, 2.0], "range": [1.4, 1.2, 1.1], "range_without_RPBE": [1.4, 1.2, 1.1]}}, "from_the_gas": {"about": "Of an ideal gas that is trapped at every collision, and then either leaves or takes this step, on 15 sites a nm². It assumes a free way to where the path begins, which may be a ready hole in the layer, so the real chance may be orders of magnitude lower.", "collisions_per_site_and_s_at_10_Pa": [12000.0, 11000.0, 10000.0], "log10_chance_per_collision_if_the_way_in_is_free": {"rev-vdW-DF2": [-4.0, -3.8, -3.7], "r²SCAN+rVV10": [-4.5, -4.3, -4.1], "optB88-vdW": [-3.6, -3.5, -3.4], "RPBE": [-8.7, -7.7, -7.0], "range": [5.1, 4.2, 3.6], "range_without_RPBE": [0.9, 0.8, 0.7]}}}, "in_rev-vdW-DF2": {"apart": {"SiH3CH3*": "it lies clear of the slab", "SiH2CH3*": "Si to 1 Si", "H*": "H to 1 Si"}, "along_the_path": {"before": {"eV_against_the_top_on_the_structures_mesh": -0.23, "parting_Si5–H7_Å": 1.49, "bonded": "it lies clear of the slab"}, "top": {"eV_against_the_top_on_the_structures_mesh": 0.0, "parting_Si5–H7_Å": 1.59, "bonded": "Si to 1 Ni; H to 1 Ni"}, "after": {"eV_against_the_top_on_the_structures_mesh": -0.67, "parting_Si5–H7_Å": 3.67, "bonded": "Si to 1 Si; H to 1 Ni and 1 Si"}}, "at_the_top": {"bonds_to_the_slab_Å": {"Si5–Ni(s)": [2.71], "H7–Ni(s)": [1.62]}, "own_bonds_Å": {"C1–H2": 1.1, "C1–H3": 1.1, "C1–H4": 1.1, "C1–Si5": 1.88, "Si5–H6": 1.52, "Si5–H7": 1.59, "Si5–H8": 1.5}, "bader_charge_e": -0.08, "bader_charges_e": {"C1": -0.72, "H2": -0.0, "H3": 0.03, "H4": 0.01, "Si5": 2.52, "H6": -0.67, "H7": -0.58, "H8": -0.67}, "work_function_eV": {"the_layer_alone": 3.22, "with_it": 2.91}, "wavenumbers_cm-1": "109i 59 81 111 172 174 240 471 647 667 711 839 860 898 1221 1240 1385 1396 1639 2009 2138 2917 2995 3009", "to_the_nearest_spectators_Å": ["H3–H(l) 2.86", "Si5–H(l) 3.18", "Si5–H(l) 3.47"], "structure_Å": "C1 0.00 0.00 2.93; H2 0.09 0.25 4.00; H3 0.34 0.86 2.33; H4 -1.06 -0.17 2.70; Si5 1.04 -1.53 2.59; H6 0.56 -2.54 3.61; H7 1.01 -2.60 1.42; H8 2.48 -1.29 2.90; Ni(s) 0.83 -2.01 -0.07; H(l) 3.04 1.77 2.09; H(l) 2.90 -4.07 3.04; H(l) -1.95 -3.16 1.88"}}, "notes": ["Some of the clean face's values are from a cell of another width.", "The two faces' tops are bound in unlike ways, so their difference includes a change of path.", "In RPBE the reactant lies above the free molecule at this structure, so barriers and rates from that state mean little there."], "run_times": ["a search for a fragment's layers with the learned potential PET-MAD (240 atoms): 5,788 s on 16 vCPUs (AMD EPYC).", "anneals by molecular dynamics, and relaxations with a learned potential, and not DFT (165 atoms): 123 s on one shared H100.", "relaxations with a learned potential, and not DFT (165 atoms): 2 s on one shared H100.", "rev-vdW-DF2 relaxation of a slab in our DFT code, 5 runs (165 atoms): 231 to 584 s each on 16 vCPUs (AMD EPYC, Intel Xeon).", "rev-vdW-DF2 single point on a slab in our DFT code, with a search for lower electronic states, 4 runs (165 to 173 atoms): 68 to 925 s each on 16 vCPUs (AMD EPYC, Intel Xeon).", "a search for a fragment's poses with the learned potential PET-MAD (128 atoms): 429 s on 16 vCPUs (Intel Xeon).", "a search for a step's saddles with the learned potential PET-MAD, 2 runs (128 to 173 atoms): 2,665 to 5,377 s each on 16 vCPUs (AMD EPYC, Intel Xeon).", "a search for a fragment's poses among spectators with the learned potential PET-MAD (173 atoms): 1,160 s on 16 vCPUs (Intel Xeon).", "rev-vdW-DF2 search for a saddle and its ends in our DFT code, with the learned potential PET-MAD choosing the steps (173 atoms): 2,064 s on 16 vCPUs (AMD EPYC).", "r²SCAN+rVV10 single point on a slab in our DFT code, with a search for lower electronic states, 2 runs (165 to 173 atoms): 362 to 482 s each on 16 vCPUs (Intel Xeon).", "optB88-vdW single point on a slab in our DFT code, with a search for lower electronic states, 2 runs (165 to 173 atoms): 99 to 136 s each on 16 vCPUs (AMD EPYC, Intel Xeon).", "RPBE single point on a slab in our DFT code, with a search for lower electronic states, 2 runs (165 to 173 atoms): 69 to 156 s each on 16 vCPUs (AMD EPYC, Intel Xeon).", "rev-vdW-DF2 force constants of an adsorbate by finite differences in our DFT code, 2 runs (173 atoms): 510 to 574 s each on 16 vCPUs (AMD EPYC)."]}